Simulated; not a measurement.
{"formula": "Ce2CuS4", "space_group": "P2_1/m", "property": "electric field gradients and quadrupole couplings", "method": {"name": "r²SCAN", "program": "dft", "known_error": "In our tests on 74 crystals, none a known magnet or with a U, 83 quadrupole couplings lay typically 10% from the measured ones, but small ones can be far off, and in four salts with nearly degenerate d orbitals Fe's Mössbauer splittings were mostly 1.6 to 3 times too large."}, "notes": ["The gradients are for atoms at rest. Vzz is the tensor's principal value of largest size. A coupling is the size of eQVzz/h, for the isotope's tabulated quadrupole moment Q (Stone, IAEA, INDC(NDS)-0833, 2021). A site's number counts its element's sites in the structure's order.", "Spin–orbit coupling is left out, which can move the gradients at and beside Ce. In our tests it moved some heavy elements' by next to nothing, and Bi's in Bi₂Se₃ by over half.", "The gradients are those of the magnetic state, whose order, uneven filling of the orbitals or slight distortion can give a site a gradient or an asymmetry that the structure's symmetry forbids. Where it makes a site's atoms differ, the largest is given. An NQR line leaves out the hyperfine field of that order, which would split it.", "The remaining notes are on the crystal's structure and ground state.", "r²SCAN leaves the 4f electron of trivalent Ce at the Fermi level, which can make an insulator a metal. A partly filled 4f shell has several states in r²SCAN, and a calculation can end in one that is up to 0.1 eV per atom above the lowest.", "r²SCAN can give a metal moments that are too large, or that the real one lacks, and can choose the wrong order."], "caution": "Some of these results are doubtful; see the notes after them.", "structure": {"cell": {"a": 6.702, "b": 5.796, "c": 8.057, "beta": 107.41}, "sites": [["Ce", "2e", 0.2525, 0.25, 0.0624], ["Ce", "2e", 0.2696, 0.25, 0.5681], ["Cu", "2e", 0.7559, 0.25, 0.1895], ["S", "2e", 0.5693, 0.25, 0.3841], ["S", "2e", 0.5761, 0.25, 0.9015], ["S", "4f", 0.0126, 0.5123, 0.2573]], "relaxed_in": "r²SCAN", "starting_structure": "a calculated one from the Alexandria database"}, "values": {"sites": {"Ce1": {"Vzz_1e21_V_per_m2": null}, "Ce2": {"Vzz_1e21_V_per_m2": null}, "Cu": {"Vzz_1e21_V_per_m2": 3.68, "asymmetry": 0.85, "Vzz_axis": "along b", "isotope": "63Cu", "quadrupole_coupling_size_MHz": 19.6, "highest_NQR_line_MHz": 10.9}, "S1": {"Vzz_1e21_V_per_m2": 3.48, "asymmetry": 0.89, "isotope": "33S", "quadrupole_coupling_size_MHz": 5.83, "highest_NQR_line_MHz": 3.28}, "S2": {"Vzz_1e21_V_per_m2": 3.57, "asymmetry": 0.58, "isotope": "33S", "quadrupole_coupling_size_MHz": 5.99, "highest_NQR_line_MHz": 3.16}, "S3": {"Vzz_1e21_V_per_m2": 8.99, "asymmetry": 0.28, "isotope": "33S", "quadrupole_coupling_size_MHz": 15.1, "highest_NQR_line_MHz": 7.64}}}, "ground_state": {"method": "r²SCAN", "program": "dft", "energy_above_hull_meV_per_atom": 34, "magnetic_order": "ferrimagnetic", "kind_of_order_is_decided_in_this_method": false}, "notes_on_the_results": {"notes": ["In 10²¹ V/m², Vzz comes out as +6.44 (asymmetry 0.71) at Ce1 and −4.09 (asymmetry 0.37) at Ce2. That isn't given as a value, since the f shell may be partly filled, and this calculation can't be relied on for which of its orbitals are filled.", "By Löwdin's projections, Cu's d orbitals hold 9.68 electrons, and dxy + dx²−y² − (dxz + dyz)/2 − dz² is +0.01, with z along the axis of Vzz. These counts move charge from anions to cations, so they compare only between sites with like neighbours, and to about 0.03 electron. A positive imbalance makes Vzz more positive, but uneven p orbitals, which aren't counted, often outweigh it.", "At S1, S2 and S3, a coarser mesh of k-points may change the gradient by up to a quarter, or by 0.04 × 10²¹ V/m² where it is small.", "Where the asymmetry is near 1, Vzz's sign and axis say little.", "The remaining notes are on the crystal's structure and ground state.", "Another structure of this formula, one built by analogy with a form of La₂CuS₄, in space group P2_1/c, lies 13 meV per atom below the crystal."]}, "run_times": {"this_property": ["r²SCAN single point with electric field gradients, 2 runs (14 atoms, spin-polarised): 5.9 min (640 k-points) and 8.4 min (288 k-points) on 16 vCPUs (AMD EPYC).", "r²SCAN single point (14 atoms, 288 k-points, spin-polarised): 8.8 min on 16 vCPUs (AMD EPYC).", "Together these used 6.1 vCPU-hours."]}}